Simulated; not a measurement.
{"material": "LaNi₅ on 4H-SiC(000-1)", "family": "contacts to silicon carbide", "design": {"semiconductor": "4H-SiC", "face": "(000-1)", "contact": "LaNi5"}, "name": "LaNi₅ on 4H-SiC(000-1)", "semiconductor": "4H-SiC", "semiconductor_face": "(000-1)", "contact": "LaNi5", "contact_structure": "relaxed from COD 1000025", "contact_space_group": "P6/mmm", "spin": "collinear, started from parallel moments", "terminating_element": null, "segregated_element": null, "method": "Periodic cells of alternating semiconductor and contact, each with two interfaces and its own orientation of the contact, which takes the strain. The learned potential PET-MAD chose each cell's endings and arrangement. Our DFT code then relaxed all but the semiconductor's middle in r²SCAN (PAW, 480 eV). A barrier joins r²SCAN's Fermi level to the bulk's HSE06 band edges through the electrostatic potential in that middle, with spin–orbit coupling in the valence edge. It is the named face's, and the interface energy is the mean of that face's and the opposite one's. The interface energy is against the bulk semiconductor and the strained contact, whose strain energy is r²SCAN's, at the chemical potentials given, which are in the middle of any range that is left free, and against the pure element for any added atoms. What any stress in that crystal adds to their difference is taken out. The comparison with measurements doesn't test that strain energy. The interface energy with no reservoir has each cell at the potentials that favour it least, of those that the two crystals allow. A relaxation has settled once its forces are under 0.12 eV/Å and the next step promises under 0.03 eV, or once they are under 0.35 eV/Å and two steps have gained under 0.03 eV.", "check_against_measurements": {"summary": "This method failed its comparison with measurements on such contacts. Against 8 published barriers of cleanly laid or reacted contacts on bare 6H-SiC, it was 0.39 eV off (root mean square), and 0.18 eV too high on average. Seven more, on oxygen-covered 3C-SiC, were 0.71 eV too low. Over all 15, the difference between two contacts was 0.51 eV off, which is worse than the 0.41 eV of predicting none, and had the right sign in only 12 of 23 pairs that differ by 0.2 eV or more. Most compounds, and interface energies, are unchecked. The calculated gaps are 0.11 to 0.14 eV under the measured ones in Hara's thesis (Kyoto University). So these values are this method's, and aren't known to be a real contact's.", "properties": {}}, "notes": ["on this polar face the barrier is rough, as the potential's slope in the semiconductor's middle is followed in a straight line to the face", "every interface is clean and at 0 K; the search lets the outer 3 to 4 Å of each crystal mix, which for a reactive metal can take up most or all of the contact, as that may be only 11 Å thick", "the search is short and can miss the lowest arrangement, and the barriers have no image lowering or band bending", "the k-mesh is shifted to leave out the zone's centre, so states at a band's very edge aren't sampled; a negative barrier means that the Fermi level lies in the band, and its size is rough", "VASP supplied the band edges' small steps from the k-mesh to the true extrema, and the spin–orbit shift", "the search could add or remove outer atoms, so the element that meets the contact needn't be the one that usually ends this face"], "electron_barrier_eV": 1.13, "hole_barrier_eV": 2.01, "hse06_band_gap_eV": 3.14, "interface_energy_J_per_m2": 1.04, "interface_energy_with_no_reservoir_J_per_m2": 1.42, "values_are": "means over the cells", "cells_without_a_result": 0, "barrier_standard_error_eV": 0.19, "barrier_standard_error_is": "from the 0.27 eV by which such a contact's cells usually scatter", "chemical_potentials_against_the_elements_eV": {"Si": -0.36, "C": -0.36, "La": -0.71, "Ni": -0.14}, "cells": [{"contact_face": "(10-10)", "contact_strains_percent": [1.4, -7.0], "area_angstrom2": 73.7, "formula": "C72La12Ni57Si81", "electron_barrier_eV": 1.17, "hole_barrier_eV": 1.97, "interface_energy_J_per_m2": 1.13, "rough_electron_barrier_at_the_opposite_face_eV": 1.43, "k_mesh": [4, 4, 1], "largest_force_eV_per_angstrom": 0.068, "relaxation_settled": true, "thickest_mixed_layer_angstrom": 0.0, "contact_atoms": 69, "contact_atoms_over_3.6_angstrom_from_the_semiconductors": 46, "structure_from_the_learned_potential": {"lattice_angstrom": [[9.227, 0.0, 0.0], [4.614, 7.991, 0.0], [-6.162, -3.109, 35.109]], "species": ["Ni", "Ni", "Ni", "Ni", "Ni", "La", "La", "La", "La", "Ni", "Ni", "Ni", "Ni", "Si", "Si", "Si", "Si", "Si", "Si", "Si", "Si", "Si", "C", "C", "C", "C", "C", "C", "C", "C", "C", "Si", "Si", "Si", "Si", "Si", "Si", "Si", "Si", "Si", "C", "C", "C", "C", "C", "C", "C", "C", "C", "Si", "Si", "Si", "Si", "Si", "Si", "Si", "Si", "Si", "C", "C", "C", "C", "C", "C", "C", "C", "C", "Si", "Si", "Si", "Si", "Si", "Si", "Si", "Si", "Si", "C", "C", "C", "C", "C", "C", "C", "C", "C", "Si", "Si", "Si", "Si", "Si", "Si", "Si", "Si", "Si", "C", "C", "C", "C", "C", "C", "C", "C", "C", "Si", "Si", "Si", "Si", "Si", "Si", "Si", "Si", "Si", "C", "C", "C", "C", "C", "C", "C", "C", "C", "Si", "Si", "Si", "Si", "Si", "Si", "Si", "Si", "Si", "C", "C", "C", "C", "C", "C", "C", "C", "C", "Si", "Si", "Si", "Si", "Si", "Si", "Si", "Si", "Si", "C", "C", "C", "C", "C", "C", "C", "C", "C", "Si", "Si", "Si", "Si", "Si", "Si", "Si", "Si", "Si", "Ni", "Ni", "Ni", "Ni", "Ni", "Ni", "Ni", "Ni", "Ni", "Ni", "Ni", "Ni", "La", "La", "Ni", "Ni", "Ni", "Ni", "La", "La", "Ni", "Ni", "Ni", "Ni", "Ni", "Ni", "Ni", "Ni", "Ni", "Ni", "Ni", "Ni", "Ni", "Ni", "Ni", "Ni", "Ni", "Ni", "Ni", "Ni", "La", "La", "La", "La", "Ni", "Ni", "Ni", "Ni", "Ni", "Ni", "Ni", "Ni", "Ni", "Ni", "Ni", "Ni"], "cartesian_positions_angstrom": [[7.696, 3.117, -14.659], [7.696, 7.118, -14.459], [12.31, 7.124, -14.457], [3.083, 3.075, -14.177], [3.08, 5.198, -12.984], [10.0, 6.994, -12.968], [9.702, 3.085, -12.971], [5.391, 6.992, -12.968], [5.691, 3.085, -12.969], [3.078, 0.966, -12.806], [7.696, 5.173, -12.798], [7.699, 0.896, -12.285], [3.08, 3.207, -11.76], [12.305, 5.345, -10.638], [3.077, 0.075, -10.534], [9.121, 5.312, -10.491], [6.258, 5.313, -10.484], [7.692, 2.527, -10.443], [9.131, 0.112, -10.345], [6.251, 0.112, -10.342], [4.57, 2.628, -10.218], [1.587, 2.629, -10.218], [4.633, 6.229, -9.925], [10.746, 6.229, -9.927], [6.166, 3.524, -9.837], [9.216, 3.524, -9.838], [7.691, 6.269, -9.772], [4.626, 0.866, -9.723], [1.528, 0.866, -9.724], [3.078, 3.617, -9.703], [7.691, 0.908, -9.539], [10.759, 6.218, -7.952], [4.619, 6.218, -7.951], [7.69, 6.235, -7.895], [6.159, 3.548, -7.892], [9.222, 3.547, -7.893], [1.538, 0.879, -7.843], [4.615, 0.879, -7.842], [3.077, 3.572, -7.838], [7.69, 0.894, -7.737], [7.69, 4.445, -7.286], [10.751, 4.455, -7.281], [4.629, 4.455, -7.28], [12.302, 7.071, -7.267], [6.142, 7.095, -7.261], [9.237, 7.094, -7.26], [3.076, 1.782, -7.244], [6.135, 1.791, -7.214], [9.244, 1.791, -7.214], [6.143, 1.785, -5.332], [7.69, 4.442, -5.367], [9.232, 7.099, -5.358], [9.237, 1.785, -5.332], [10.759, 4.448, -5.366], [12.303, 7.085, -5.36], [3.076, 1.778, -5.346], [4.621, 4.45, -5.365], [6.147, 7.098, -5.359], [7.69, 0.883, -4.728], [9.227, 3.56, -4.723], [10.765, 6.214, -4.723], [1.541, 0.885, -4.719], [3.077, 3.56, -4.735], [4.614, 6.215, -4.723], [4.61, 0.885, -4.719], [6.152, 3.56, -4.723], [7.69, 6.215, -4.731], [7.69, 0.888, -2.832], [9.227, 3.552, -2.832], [10.765, 6.215, -2.832], [1.538, 0.888, -2.832], [3.076, 3.552, -2.832], [4.614, 6.215, -2.832], [4.614, 0.888, -2.832], [6.152, 3.552, -2.832], [7.69, 6.215, -2.832], [0.0, 0.0, -2.209], [1.538, 2.664, -2.209], [3.076, 5.327, -2.209], [3.076, 0.0, -2.209], [4.614, 2.664, -2.209], [6.152, 5.327, -2.209], [6.152, 0.0, -2.209], [7.69, 2.664, -2.209], [9.227, 5.327, -2.209], [0.0, 0.0, -0.315], [1.538, 2.664, -0.315], [3.076, 5.327, -0.315], [3.076, 0.0, -0.315], [4.614, 2.664, -0.315], [6.152, 5.327, -0.315], [6.152, 0.0, -0.315], [7.69, 2.664, -0.315], [9.227, 5.327, -0.315], [7.69, 0.888, 0.315], [9.227, 3.552, 0.315], [10.765, 6.215, 0.315], [1.538, 0.888, 0.315], [3.076, 3.552, 0.315], [4.614, 6.215, 0.315], [4.614, 0.888, 0.315], [6.152, 3.552, 0.315], [7.69, 6.215, 0.315], [7.69, 0.888, 2.203], [9.227, 3.552, 2.203], [10.765, 6.215, 2.203], [1.538, 0.888, 2.203], [3.076, 3.552, 2.203], [4.614, 6.215, 2.203], [4.614, 0.888, 2.203], [6.152, 3.552, 2.203], [7.69, 6.215, 2.203], [6.152, 1.776, 2.826], [7.69, 4.44, 2.826], [9.227, 7.103, 2.826], [9.227, 1.776, 2.826], [10.765, 4.44, 2.826], [12.303, 7.103, 2.826], [3.076, 1.776, 2.826], [4.614, 4.44, 2.826], [6.152, 7.103, 2.826], [6.152, 1.763, 4.72], [7.686, 4.447, 4.707], [9.227, 7.103, 4.723], [9.233, 1.767, 4.726], [10.765, 4.445, 4.7], [12.303, 7.102, 4.723], [3.07, 1.766, 4.726], [4.617, 4.448, 4.707], [6.152, 7.11, 4.731], [7.697, 0.88, 5.373], [9.225, 3.555, 5.311], [10.764, 6.212, 5.36], [1.537, 0.879, 5.414], [3.078, 3.555, 5.311], [4.614, 6.225, 5.369], [4.607, 0.881, 5.372], [6.151, 3.543, 5.321], [7.689, 6.224, 5.369], [9.213, 3.565, 7.166], [3.089, 3.565, 7.167], [6.151, 3.521, 7.184], [10.765, 6.203, 7.249], [7.693, 6.231, 7.264], [4.609, 6.231, 7.264], [7.706, 0.882, 7.27], [4.596, 0.882, 7.27], [1.538, 0.87, 7.344], [10.765, 2.703, 7.784], [6.151, 5.292, 7.796], [7.7, 2.669, 7.83], [4.602, 2.67, 7.83], [9.219, 5.318, 7.845], [3.083, 5.318, 7.844], [6.151, -0.005, 7.857], [9.211, -0.006, 8.009], [3.092, -0.006, 8.01], [10.764, 2.992, 9.593], [6.154, 5.022, 9.608], [6.15, -0.004, 9.713], [7.871, 2.914, 9.71], [4.43, 2.914, 9.712], [9.036, 5.08, 9.724], [3.265, 5.082, 9.722], [9.014, -0.001, 9.99], [3.291, 0.0, 9.99], [4.978, 1.298, 11.075], [7.322, 1.299, 11.075], [11.94, 6.698, 11.08], [9.589, 6.697, 11.08], [9.565, 2.023, 11.086], [2.734, 2.023, 11.087], [4.956, 5.979, 11.106], [7.344, 5.984, 11.108], [10.764, 4.522, 11.154], [6.15, 3.475, 11.156], [1.535, 0.012, 11.49], [6.151, 0.003, 12.662], [3.842, 4.001, 13.167], [8.454, 4.0, 13.167], [1.536, 2.054, 13.294], [6.149, 5.95, 13.308], [10.762, 5.822, 13.345], [6.148, 2.177, 13.338], [8.646, 0.008, 13.432], [3.655, 0.006, 13.431], [6.149, 4.032, 14.879], [10.763, 3.966, 14.882], [6.149, 0.0, 14.964], [1.536, 0.002, 14.966], [7.299, 2.019, 15.535], [2.696, 2.006, 15.539], [11.914, 5.976, 15.546], [7.31, 5.99, 15.548], [9.6, 2.006, 15.541], [4.996, 2.019, 15.537], [4.985, 5.991, 15.551], [9.609, 5.976, 15.548], [8.457, 3.997, 16.167], [3.841, 3.997, 16.167], [8.403, 0.003, 16.272], [3.894, 0.003, 16.273], [8.452, 2.015, 17.765], [3.843, 2.015, 17.765], [3.839, 5.982, 17.785], [8.456, 5.982, 17.784], [10.762, 4.012, 17.758], [6.149, 3.997, 17.746], [1.534, 0.012, 17.726], [6.149, -0.006, 17.852], [8.448, 4.003, 19.31], [3.851, 4.003, 19.311], [8.455, -0.004, 19.307], [3.842, -0.005, 19.307], [9.603, 2.023, 20.003], [5.0, 1.975, 19.988], [4.998, 5.978, 20.017], [9.602, 6.007, 20.055], [2.691, 2.025, 20.005], [7.294, 1.976, 19.99], [7.297, 5.978, 20.018], [11.919, 6.007, 20.058]]}, "structure_relaxed_in_r2scan": {"lattice_angstrom": [[9.227, 0.0, 0.0], [4.614, 7.991, 0.0], [-6.157, -3.099, 35.137]], "species": ["Ni", "Ni", "Ni", "Ni", "Ni", "La", "La", "La", "La", "Ni", "Ni", "Ni", "Ni", "Si", "Si", "Si", "Si", "Si", "Si", "Si", "Si", "Si", "C", "C", "C", "C", "C", "C", "C", "C", "C", "Si", "Si", "Si", "Si", "Si", "Si", "Si", "Si", "Si", "C", "C", "C", "C", "C", "C", "C", "C", "C", "Si", "Si", "Si", "Si", "Si", "Si", "Si", "Si", "Si", "C", "C", "C", "C", "C", "C", "C", "C", "C", "Si", "Si", "Si", "Si", "Si", "Si", "Si", "Si", "Si", "C", "C", "C", "C", "C", "C", "C", "C", "C", "Si", "Si", "Si", "Si", "Si", "Si", "Si", "Si", "Si", "C", "C", "C", "C", "C", "C", "C", "C", "C", "Si", "Si", "Si", "Si", "Si", "Si", "Si", "Si", "Si", "C", "C", "C", "C", "C", "C", "C", "C", "C", "Si", "Si", "Si", "Si", "Si", "Si", "Si", "Si", "Si", "C", "C", "C", "C", "C", "C", "C", "C", "C", "Si", "Si", "Si", "Si", "Si", "Si", "Si", "Si", "Si", "C", "C", "C", "C", "C", "C", "C", "C", "C", "Si", "Si", "Si", "Si", "Si", "Si", "Si", "Si", "Si", "Ni", "Ni", "Ni", "Ni", "Ni", "Ni", "Ni", "Ni", "Ni", "Ni", "Ni", "Ni", "La", "La", "Ni", "Ni", "Ni", "Ni", "La", "La", "Ni", "Ni", "Ni", "Ni", "Ni", "Ni", "Ni", "Ni", "Ni", "Ni", "Ni", "Ni", "Ni", "Ni", "Ni", "Ni", "Ni", "Ni", "Ni", "Ni", "La", "La", "La", "La", "Ni", "Ni", "Ni", "Ni", "Ni", "Ni", "Ni", "Ni", "Ni", "Ni", "Ni", "Ni"], "cartesian_positions_angstrom": [[7.69, 3.111, -14.603], [7.69, 7.098, -14.471], [12.31, 7.112, -14.446], [3.077, 3.06, -14.193], [3.083, 5.172, -12.975], [9.994, 6.986, -12.954], [9.696, 3.08, -12.943], [5.395, 6.987, -12.953], [5.687, 3.086, -12.94], [3.076, 0.969, -12.802], [7.698, 5.164, -12.801], [7.698, 0.909, -12.435], [3.078, 3.2, -11.741], [12.305, 5.354, -10.596], [3.076, 0.073, -10.511], [9.136, 5.307, -10.498], [6.243, 5.308, -10.494], [7.691, 2.544, -10.452], [9.132, 0.121, -10.364], [6.246, 0.122, -10.363], [4.584, 2.626, -10.2], [1.569, 2.628, -10.2], [4.634, 6.239, -9.909], [10.747, 6.238, -9.912], [6.168, 3.528, -9.822], [9.214, 3.529, -9.822], [7.69, 6.259, -9.773], [4.624, 0.867, -9.704], [1.527, 0.868, -9.706], [3.077, 3.613, -9.706], [7.69, 0.914, -9.549], [10.758, 6.224, -7.953], [4.623, 6.224, -7.952], [7.691, 6.234, -7.899], [6.16, 3.544, -7.892], [9.221, 3.544, -7.892], [1.536, 0.874, -7.834], [4.617, 0.873, -7.834], [3.077, 3.568, -7.836], [7.69, 0.895, -7.752], [7.691, 4.444, -7.278], [10.754, 4.454, -7.276], [4.628, 4.454, -7.276], [12.304, 7.078, -7.261], [6.147, 7.092, -7.248], [9.235, 7.091, -7.248], [3.077, 1.78, -7.234], [6.14, 1.788, -7.206], [9.242, 1.788, -7.206], [6.145, 1.784, -5.332], [7.69, 4.44, -5.365], [9.232, 7.096, -5.355], [9.236, 1.784, -5.332], [10.76, 4.449, -5.365], [12.304, 7.086, -5.36], [3.077, 1.777, -5.344], [4.621, 4.449, -5.365], [6.148, 7.097, -5.355], [7.69, 0.883, -4.723], [9.228, 3.56, -4.719], [10.766, 6.214, -4.719], [1.541, 0.884, -4.714], [3.076, 3.559, -4.731], [4.614, 6.214, -4.719], [4.612, 0.884, -4.714], [6.153, 3.56, -4.719], [7.69, 6.213, -4.726], [7.69, 0.888, -2.832], [9.227, 3.552, -2.832], [10.765, 6.215, -2.832], [1.538, 0.888, -2.832], [3.076, 3.552, -2.832], [4.614, 6.215, -2.832], [4.614, 0.888, -2.832], [6.152, 3.552, -2.832], [7.69, 6.215, -2.832], [0.0, 0.0, -2.209], [1.538, 2.664, -2.209], [3.076, 5.327, -2.209], [3.076, 0.0, -2.209], [4.614, 2.664, -2.209], [6.152, 5.327, -2.209], [6.152, 0.0, -2.209], [7.69, 2.664, -2.209], [9.227, 5.327, -2.209], [0.0, 0.0, -0.315], [1.538, 2.664, -0.315], [3.076, 5.327, -0.315], [3.076, 0.0, -0.315], [4.614, 2.664, -0.315], [6.152, 5.327, -0.315], [6.152, 0.0, -0.315], [7.69, 2.664, -0.315], [9.227, 5.327, -0.315], [7.69, 0.888, 0.315], [9.227, 3.552, 0.315], [10.765, 6.215, 0.315], [1.538, 0.888, 0.315], [3.076, 3.552, 0.315], [4.614, 6.215, 0.315], [4.614, 0.888, 0.315], [6.152, 3.552, 0.315], [7.69, 6.215, 0.315], [7.69, 0.888, 2.203], [9.227, 3.552, 2.203], [10.765, 6.215, 2.203], [1.538, 0.888, 2.203], [3.076, 3.552, 2.203], [4.614, 6.215, 2.203], [4.614, 0.888, 2.203], [6.152, 3.552, 2.203], [7.69, 6.215, 2.203], [6.152, 1.776, 2.826], [7.69, 4.44, 2.826], [9.227, 7.103, 2.826], [9.227, 1.776, 2.826], [10.765, 4.44, 2.826], [12.303, 7.103, 2.826], [3.076, 1.776, 2.826], [4.614, 4.44, 2.826], [6.152, 7.103, 2.826], [6.151, 1.762, 4.721], [7.686, 4.447, 4.709], [9.226, 7.102, 4.725], [9.232, 1.765, 4.727], [10.765, 4.445, 4.702], [12.303, 7.102, 4.725], [3.07, 1.765, 4.727], [4.617, 4.447, 4.709], [6.151, 7.11, 4.733], [7.695, 0.881, 5.369], [9.225, 3.555, 5.306], [10.764, 6.211, 5.359], [1.537, 0.88, 5.412], [3.077, 3.555, 5.307], [4.614, 6.225, 5.367], [4.606, 0.881, 5.369], [6.151, 3.542, 5.319], [7.687, 6.225, 5.367], [9.213, 3.567, 7.161], [3.09, 3.566, 7.162], [6.151, 3.523, 7.182], [10.764, 6.204, 7.256], [7.693, 6.232, 7.266], [4.608, 6.231, 7.268], [7.706, 0.883, 7.269], [4.596, 0.883, 7.27], [1.537, 0.876, 7.351], [10.765, 2.713, 7.786], [6.15, 5.29, 7.796], [7.702, 2.673, 7.818], [4.601, 2.673, 7.821], [9.216, 5.315, 7.84], [3.084, 5.314, 7.843], [6.151, -0.001, 7.846], [9.209, -0.004, 8.003], [3.092, -0.003, 8.002], [10.765, 3.015, 9.595], [6.148, 5.003, 9.607], [6.149, -0.006, 9.693], [7.877, 2.909, 9.694], [4.434, 2.905, 9.698], [9.025, 5.077, 9.715], [3.266, 5.079, 9.72], [9.022, -0.005, 9.978], [3.28, -0.004, 9.978], [4.957, 1.276, 11.051], [7.34, 1.282, 11.053], [11.954, 6.714, 11.063], [9.578, 6.706, 11.068], [9.566, 2.028, 11.076], [2.734, 2.029, 11.08], [4.953, 5.975, 11.098], [7.347, 5.975, 11.092], [10.759, 4.578, 11.133], [6.156, 3.415, 11.122], [1.537, 0.013, 11.447], [6.15, 0.007, 12.644], [3.841, 3.998, 13.15], [8.457, 4.0, 13.155], [1.536, 2.015, 13.323], [6.148, 5.991, 13.332], [10.763, 5.84, 13.379], [6.149, 2.166, 13.363], [8.625, -0.0, 13.451], [3.674, 0.01, 13.45], [6.15, 4.038, 14.894], [10.762, 3.964, 14.901], [6.147, 0.002, 14.965], [1.536, 0.001, 14.98], [7.304, 2.022, 15.547], [2.697, 2.006, 15.576], [11.919, 5.977, 15.561], [7.308, 5.992, 15.593], [9.601, 2.005, 15.58], [4.992, 2.021, 15.542], [4.986, 5.99, 15.588], [9.607, 5.975, 15.561], [8.456, 3.998, 16.194], [3.841, 3.997, 16.194], [8.411, 0.004, 16.32], [3.884, 0.003, 16.317], [8.45, 2.013, 17.795], [3.846, 2.011, 17.795], [3.839, 5.984, 17.821], [8.458, 5.984, 17.818], [10.765, 4.0, 17.783], [6.145, 3.995, 17.778], [1.534, 0.004, 17.777], [6.148, -0.004, 17.858], [8.444, 4.002, 19.33], [3.851, 4.0, 19.333], [8.442, -0.003, 19.336], [3.855, -0.0, 19.333], [9.597, 2.018, 20.03], [5.0, 1.982, 20.022], [4.992, 5.974, 20.071], [9.611, 6.002, 20.061], [2.7, 2.018, 20.032], [7.296, 1.983, 20.013], [7.309, 5.98, 20.065], [11.917, 6.003, 20.072]]}}, {"contact_face": "(0001)", "contact_strains_percent": [-5.2, -5.2], "area_angstrom2": 57.4, "formula": "C56La12Ni59Si63", "electron_barrier_eV": 1.09, "hole_barrier_eV": 2.04, "interface_energy_J_per_m2": 0.94, "rough_electron_barrier_at_the_opposite_face_eV": 1.64, "k_mesh": [4, 4, 1], "largest_force_eV_per_angstrom": 0.105, "relaxation_settled": true, "thickest_mixed_layer_angstrom": 0.0, "contact_atoms": 71, "contact_atoms_over_3.6_angstrom_from_the_semiconductors": 49, "structure_from_the_learned_potential": {"lattice_angstrom": [[6.152, 5.327, 0.0], [-7.689, 2.664, 0.0], [-1.542, -0.886, 38.244]], "species": ["Ni", "Ni", "Ni", "Ni", "Ni", "Ni", "Ni", "Ni", "Ni", "La", "La", "La", "Ni", "Ni", "Ni", "Ni", "Ni", "Si", "Si", "Si", "Si", "Si", "Si", "Si", "C", "C", "C", "C", "C", "C", "C", "Si", "Si", "Si", "Si", "Si", "Si", "Si", "C", "C", "C", "C", "C", "C", "C", "Si", "Si", "Si", "Si", "Si", "Si", "Si", "C", "C", "C", "C", "C", "C", "C", "Si", "Si", "Si", "Si", "Si", "Si", "Si", "C", "C", "C", "C", "C", "C", "C", "Si", "Si", "Si", "Si", "Si", "Si", "Si", "C", "C", "C", "C", "C", "C", "C", "Si", "Si", "Si", "Si", "Si", "Si", "Si", "C", "C", "C", "C", "C", "C", "C", "Si", "Si", "Si", "Si", "Si", "Si", "Si", "C", "C", "C", "C", "C", "C", "C", "Si", "Si", "Si", "Si", "Si", "Si", "Si", "C", "C", "C", "C", "C", "C", "C", "Si", "Si", "Si", "Si", "Si", "Si", "Si", "Ni", "Ni", "Ni", "Ni", "Ni", "Ni", "Ni", "Ni", "Ni", "Ni", "Ni", "Ni", "Ni", "Ni", "Ni", "La", "La", "La", "Ni", "Ni", "Ni", "Ni", "Ni", "Ni", "Ni", "Ni", "Ni", "Ni", "Ni", "Ni", "Ni", "Ni", "Ni", "La", "La", "La", "Ni", "Ni", "Ni", "Ni", "Ni", "Ni", "Ni", "Ni", "Ni", "Ni", "Ni", "Ni", "Ni", "Ni", "Ni", "La", "La", "La"], "cartesian_positions_angstrom": [[0.265, 0.425, -14.899], [1.045, 2.678, -14.897], [-1.298, 2.227, -14.897], [-2.871, 3.989, -14.694], [3.355, 3.161, -14.694], [-2.012, 6.174, -14.694], [-3.646, 1.821, -14.594], [1.868, 4.916, -14.592], [0.252, 6.585, -14.59], [-5.588, 3.65, -13.002], [-0.359, 3.988, -13.0], [4.423, 5.685, -13.002], [-3.073, 5.331, -12.702], [-2.954, 2.86, -12.423], [2.415, 3.797, -12.423], [-0.99, 6.67, -12.419], [1.545, 6.218, -11.988], [-3.074, 5.33, -10.453], [-1.639, 2.651, -10.445], [-1.47, 7.913, -10.442], [1.577, 2.764, -10.445], [-0.041, 5.452, -10.377], [-4.485, 2.644, -10.374], [2.995, 5.235, -10.375], [-6.101, 3.579, -9.89], [-0.045, 3.586, -9.891], [-1.541, 0.836, -9.89], [1.539, 6.219, -9.719], [3.094, 3.527, -9.676], [-1.569, 6.218, -9.674], [-3.058, 3.583, -9.674], [-6.134, 3.563, -7.93], [-0.016, 3.565, -7.93], [-1.537, 0.872, -7.929], [-1.547, 6.219, -7.824], [3.08, 3.545, -7.825], [-3.07, 3.561, -7.824], [1.539, 6.218, -7.841], [0.001, 1.778, -7.323], [1.522, 4.434, -7.26], [0.002, 7.124, -7.26], [-3.06, 1.767, -7.26], [-1.528, 4.44, -7.231], [-4.621, 4.434, -7.231], [4.61, 4.453, -7.231], [-0.0, 1.778, -5.382], [1.529, 4.438, -5.356], [-4.62, 4.438, -5.344], [4.614, 4.448, -5.344], [-3.068, 1.772, -5.356], [-1.532, 4.438, -5.344], [0.002, 7.116, -5.356], [-6.159, 3.557, -4.724], [3.073, 3.556, -4.723], [-3.076, 3.55, -4.723], [-1.534, 6.218, -4.723], [-1.532, 0.894, -4.724], [0.001, 3.545, -4.724], [1.538, 6.217, -4.728], [-6.152, 3.552, -2.832], [3.076, 3.552, -2.832], [-3.076, 3.552, -2.832], [-1.538, 6.215, -2.832], [-1.538, 0.888, -2.832], [0.0, 3.552, -2.832], [1.538, 6.215, -2.832], [-4.614, 2.664, -2.209], [-3.076, 5.327, -2.209], [-1.538, 2.664, -2.209], [0.0, 5.327, -2.209], [0.0, 0.0, -2.209], [1.538, 2.664, -2.209], [3.076, 5.327, -2.209], [-4.614, 2.664, -0.315], [-3.076, 5.327, -0.315], [-1.538, 2.664, -0.315], [0.0, 5.327, -0.315], [0.0, 0.0, -0.315], [1.538, 2.664, -0.315], [3.076, 5.327, -0.315], [-6.152, 3.552, 0.315], [3.076, 3.552, 0.315], [-3.076, 3.552, 0.315], [-1.538, 6.215, 0.315], [-1.538, 0.888, 0.315], [0.0, 3.552, 0.315], [1.538, 6.215, 0.315], [-6.152, 3.552, 2.203], [3.076, 3.552, 2.203], [-3.076, 3.552, 2.203], [-1.538, 6.215, 2.203], [-1.538, 0.888, 2.203], [0.0, 3.552, 2.203], [1.538, 6.215, 2.203], [0.0, 1.776, 2.826], [1.538, 4.44, 2.826], [-4.614, 4.44, 2.826], [4.614, 4.44, 2.826], [-3.076, 1.776, 2.826], [-1.538, 4.44, 2.826], [0.0, 7.103, 2.826], [-0.005, 1.758, 4.728], [1.535, 4.435, 4.704], [-4.614, 4.438, 4.72], [4.601, 4.453, 4.728], [-3.058, 1.78, 4.728], [-1.539, 4.444, 4.704], [0.004, 7.102, 4.704], [-6.146, 3.538, 5.36], [3.062, 3.552, 5.359], [-3.067, 3.562, 5.36], [-1.546, 6.226, 5.325], [-1.538, 0.888, 5.439], [-0.006, 3.538, 5.325], [1.551, 6.215, 5.325], [1.566, 6.212, 7.186], [-1.553, 6.239, 7.186], [-0.015, 3.524, 7.186], [3.037, 3.554, 7.242], [-3.053, 3.58, 7.243], [-6.137, 3.513, 7.242], [-1.539, 0.885, 7.399], [-0.001, 5.325, 7.7], [1.501, 2.622, 7.847], [-4.562, 2.648, 7.847], [-3.091, 5.376, 7.847], [-1.485, 7.954, 7.95], [3.018, 5.296, 7.949], [-1.534, 2.725, 7.95], [-0.002, 5.327, 9.496], [1.299, 2.484, 9.707], [-4.336, 2.548, 9.707], [-3.115, 5.625, 9.707], [2.731, 5.15, 9.889], [-1.211, 7.78, 9.889], [-1.519, 3.05, 9.889], [-5.687, 3.56, 11.083], [1.01, 6.361, 11.076], [2.849, 3.145, 11.084], [0.386, 3.932, 11.077], [-1.403, 5.685, 11.078], [-3.315, 3.95, 11.085], [-0.34, 1.588, 11.087], [-2.747, 1.574, 11.086], [4.622, 4.824, 11.089], [-4.137, 2.077, 13.088], [0.789, 2.544, 13.089], [-2.803, 6.038, 13.092], [-0.005, 5.331, 13.164], [-1.539, 0.889, 13.164], [-4.614, 4.444, 13.2], [2.5, 4.644, 13.423], [-6.808, 2.514, 13.426], [-1.846, 3.502, 13.425], [1.008, 6.25, 15.27], [-3.604, 5.323, 15.275], [-0.483, 1.755, 15.268], [-1.306, 5.744, 15.27], [1.804, 2.214, 15.274], [-2.819, 1.373, 15.268], [4.832, 4.871, 15.27], [0.291, 3.996, 15.27], [-4.359, 3.126, 15.276], [-2.571, 6.196, 17.324], [0.536, 2.668, 17.324], [-4.113, 1.795, 17.324], [-0.001, 5.332, 17.308], [-4.615, 4.444, 17.344], [-1.539, 0.893, 17.314], [-6.674, 2.661, 17.36], [2.565, 4.454, 17.36], [-2.04, 3.548, 17.36], [1.011, 6.219, 19.384], [-3.585, 5.322, 19.396], [-0.506, 1.787, 19.371], [-1.278, 5.764, 19.385], [1.796, 2.231, 19.396], [-2.833, 1.338, 19.372], [4.872, 4.876, 19.372], [0.262, 4.01, 19.385], [-4.368, 3.112, 19.396], [-2.505, 6.126, 21.45], [0.564, 2.76, 21.45], [-4.206, 1.774, 21.448], [0.0, 5.332, 21.529], [-4.614, 4.445, 21.475], [-1.538, 0.894, 21.365], [-6.684, 2.68, 21.388], [2.587, 4.455, 21.388], [-2.05, 3.531, 21.39]]}, "structure_relaxed_in_r2scan": {"lattice_angstrom": [[6.152, 5.327, 0.0], [-7.689, 2.664, 0.0], [-1.541, -0.888, 38.237]], "species": ["Ni", "Ni", "Ni", "Ni", "Ni", "Ni", "Ni", "Ni", "Ni", "La", "La", "La", "Ni", "Ni", "Ni", "Ni", "Ni", "Si", "Si", "Si", "Si", "Si", "Si", "Si", "C", "C", "C", "C", "C", "C", "C", "Si", "Si", "Si", "Si", "Si", "Si", "Si", "C", "C", "C", "C", "C", "C", "C", "Si", "Si", "Si", "Si", "Si", "Si", "Si", "C", "C", "C", "C", "C", "C", "C", "Si", "Si", "Si", "Si", "Si", "Si", "Si", "C", "C", "C", "C", "C", "C", "C", "Si", "Si", "Si", "Si", "Si", "Si", "Si", "C", "C", "C", "C", "C", "C", "C", "Si", "Si", "Si", "Si", "Si", "Si", "Si", "C", "C", "C", "C", "C", "C", "C", "Si", "Si", "Si", "Si", "Si", "Si", "Si", "C", "C", "C", "C", "C", "C", "C", "Si", "Si", "Si", "Si", "Si", "Si", "Si", "C", "C", "C", "C", "C", "C", "C", "Si", "Si", "Si", "Si", "Si", "Si", "Si", "Ni", "Ni", "Ni", "Ni", "Ni", "Ni", "Ni", "Ni", "Ni", "Ni", "Ni", "Ni", "Ni", "Ni", "Ni", "La", "La", "La", "Ni", "Ni", "Ni", "Ni", "Ni", "Ni", "Ni", "Ni", "Ni", "Ni", "Ni", "Ni", "Ni", "Ni", "Ni", "La", "La", "La", "Ni", "Ni", "Ni", "Ni", "Ni", "Ni", "Ni", "Ni", "Ni", "Ni", "Ni", "Ni", "Ni", "Ni", "Ni", "La", "La", "La"], "cartesian_positions_angstrom": [[0.26, 0.427, -14.91], [1.042, 2.68, -14.912], [-1.298, 2.237, -14.917], [-2.876, 3.994, -14.692], [3.353, 3.153, -14.702], [-2.022, 6.177, -14.696], [-3.644, 1.82, -14.64], [1.868, 4.919, -14.636], [0.252, 6.587, -14.641], [-5.584, 3.615, -13.008], [-0.338, 4.011, -13.006], [4.387, 5.703, -13.007], [-3.077, 5.33, -12.7], [-2.941, 2.845, -12.451], [2.381, 3.791, -12.466], [-0.988, 6.693, -12.454], [1.542, 6.219, -12.059], [-3.074, 5.328, -10.421], [-1.628, 2.651, -10.456], [-1.48, 7.916, -10.46], [1.577, 2.751, -10.462], [-0.027, 5.447, -10.366], [-4.498, 2.628, -10.364], [2.989, 5.244, -10.367], [-6.105, 3.569, -9.876], [-0.034, 3.584, -9.877], [-1.545, 0.841, -9.875], [1.54, 6.215, -9.681], [3.092, 3.53, -9.668], [-1.563, 6.216, -9.666], [-3.062, 3.575, -9.668], [-6.131, 3.561, -7.934], [-0.016, 3.565, -7.934], [-1.538, 0.867, -7.933], [-1.547, 6.216, -7.826], [3.082, 3.544, -7.827], [-3.07, 3.56, -7.827], [1.539, 6.216, -7.822], [0.001, 1.776, -7.317], [1.523, 4.43, -7.244], [0.001, 7.122, -7.243], [-3.059, 1.767, -7.244], [-1.527, 4.438, -7.221], [-4.619, 4.433, -7.221], [4.611, 4.45, -7.22], [0.001, 1.776, -5.386], [1.528, 4.435, -5.353], [-4.618, 4.436, -5.344], [4.614, 4.447, -5.343], [-3.066, 1.77, -5.353], [-1.531, 4.437, -5.344], [0.002, 7.115, -5.353], [-6.158, 3.557, -4.718], [3.073, 3.553, -4.715], [-3.075, 3.549, -4.715], [-1.535, 6.218, -4.715], [-1.53, 0.892, -4.718], [-0.0, 3.543, -4.718], [1.538, 6.216, -4.721], [-6.152, 3.552, -2.832], [3.076, 3.552, -2.832], [-3.076, 3.552, -2.832], [-1.538, 6.215, -2.832], [-1.538, 0.888, -2.832], [0.0, 3.552, -2.832], [1.538, 6.215, -2.832], [-4.614, 2.664, -2.209], [-3.076, 5.327, -2.209], [-1.538, 2.664, -2.209], [0.0, 5.327, -2.209], [0.0, 0.0, -2.209], [1.538, 2.664, -2.209], [3.076, 5.327, -2.209], [-4.614, 2.664, -0.315], [-3.076, 5.327, -0.315], [-1.538, 2.664, -0.315], [0.0, 5.327, -0.315], [0.0, 0.0, -0.315], [1.538, 2.664, -0.315], [3.076, 5.327, -0.315], [-6.152, 3.552, 0.315], [3.076, 3.552, 0.315], [-3.076, 3.552, 0.315], [-1.538, 6.215, 0.315], [-1.538, 0.888, 0.315], [0.0, 3.552, 0.315], [1.538, 6.215, 0.315], [-6.152, 3.552, 2.203], [3.076, 3.552, 2.203], [-3.076, 3.552, 2.203], [-1.538, 6.215, 2.203], [-1.538, 0.888, 2.203], [0.0, 3.552, 2.203], [1.538, 6.215, 2.203], [0.0, 1.776, 2.826], [1.538, 4.44, 2.826], [-4.614, 4.44, 2.826], [4.614, 4.44, 2.826], [-3.076, 1.776, 2.826], [-1.538, 4.44, 2.826], [0.0, 7.103, 2.826], [-0.006, 1.76, 4.733], [1.535, 4.436, 4.709], [-4.614, 4.44, 4.723], [4.602, 4.453, 4.733], [-3.06, 1.779, 4.733], [-1.54, 4.444, 4.709], [0.004, 7.103, 4.709], [-6.146, 3.539, 5.356], [3.061, 3.553, 5.355], [-3.068, 3.563, 5.355], [-1.545, 6.226, 5.324], [-1.538, 0.888, 5.439], [-0.007, 3.54, 5.323], [1.55, 6.215, 5.322], [1.565, 6.212, 7.191], [-1.55, 6.238, 7.193], [-0.016, 3.527, 7.192], [3.041, 3.554, 7.246], [-3.055, 3.578, 7.246], [-6.138, 3.518, 7.246], [-1.538, 0.886, 7.41], [-0.0, 5.325, 7.702], [1.5, 2.626, 7.839], [-4.565, 2.648, 7.837], [-3.089, 5.374, 7.838], [-1.482, 7.953, 7.95], [3.017, 5.296, 7.946], [-1.536, 2.728, 7.95], [0.005, 5.329, 9.504], [1.303, 2.501, 9.698], [-4.356, 2.539, 9.695], [-3.105, 5.61, 9.696], [2.737, 5.156, 9.882], [-1.215, 7.778, 9.888], [-1.521, 3.04, 9.888], [-5.686, 3.574, 11.065], [1.025, 6.354, 11.086], [2.862, 3.145, 11.063], [0.367, 3.92, 11.084], [-1.407, 5.701, 11.08], [-3.324, 3.939, 11.067], [-0.34, 1.59, 11.087], [-2.748, 1.566, 11.091], [4.625, 4.83, 11.088], [-4.135, 2.039, 13.109], [0.77, 2.571, 13.112], [-2.779, 6.057, 13.114], [0.012, 5.33, 13.173], [-1.552, 0.89, 13.2], [-4.611, 4.439, 13.212], [2.52, 4.617, 13.442], [-6.802, 2.542, 13.438], [-1.868, 3.51, 13.436], [1.014, 6.255, 15.268], [-3.603, 5.318, 15.284], [-0.479, 1.758, 15.278], [-1.304, 5.747, 15.268], [1.812, 2.214, 15.284], [-2.82, 1.374, 15.283], [4.833, 4.866, 15.276], [0.298, 3.992, 15.265], [-4.358, 3.129, 15.279], [-2.584, 6.178, 17.321], [0.556, 2.669, 17.319], [-4.127, 1.814, 17.32], [0.005, 5.332, 17.299], [-4.614, 4.437, 17.342], [-1.543, 0.896, 17.316], [-6.686, 2.66, 17.354], [2.569, 4.459, 17.356], [-2.034, 3.546, 17.352], [1.014, 6.219, 19.369], [-3.585, 5.32, 19.386], [-0.507, 1.792, 19.354], [-1.274, 5.763, 19.369], [1.801, 2.231, 19.384], [-2.832, 1.339, 19.358], [4.876, 4.875, 19.356], [0.265, 4.01, 19.365], [-4.37, 3.113, 19.385], [-2.508, 6.124, 21.434], [0.57, 2.766, 21.433], [-4.222, 1.785, 21.43], [0.006, 5.326, 21.493], [-4.619, 4.436, 21.473], [-1.536, 0.89, 21.342], [-6.687, 2.683, 21.368], [2.591, 4.45, 21.369], [-2.057, 3.533, 21.368]]}}], "notes_on_the_results": {"notes": ["the search could add or remove atoms at the chemical potentials given, as if from a reservoir, and the interface energy includes what that gained; had the two crystals been their only source, with pure elements left over, the same cells would give 1.42 J/m², or less if those elements reacted in turn", "the learned potential has no spin; in r²SCAN the moments were started parallel, and some may have turned over; no other start was tried, though another order may lie lower, and the real crystal may be antiferromagnetic or nonmagnetic"]}, "run_times": ["structure search with the learned potential PET-MAD, 3 runs (190 to 264 atoms): 1,050 to 1,363 s each on 16 vCPUs (AMD EPYC).", "r²SCAN relaxation in our DFT code, 2 runs (190 to 222 atoms): 485 to 673 s each on 16 vCPUs (Intel Xeon).", "r²SCAN single point in our DFT code (222 atoms): 3,382 s on 60 vCPUs (Intel Xeon).", "r²SCAN single point in our DFT code (190 atoms): 632 s on 16 vCPUs (Intel Xeon).", "r²SCAN relaxation of the bulk contact, strained and unstrained, in our DFT code, 2 runs (6 atoms): 49 to 201 s each on 4 vCPUs (AMD EPYC)."]}